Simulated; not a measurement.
{"material": "Mn₅Ge₃ on c-BN(001)", "family": "contacts to nitride semiconductors", "design": {"semiconductor": "c-BN", "face": "(001)", "contact": "Mn5Ge3"}, "method": "Our DFT code. The contact is strained by up to 7% to fit the semiconductor's face, in up to eight orientations. For each, the learned potential PET-MAD searches where the two crystals end and how their outer atoms lie. Cells are ranked by its interface energy plus its energy for straining 1 nm of the contact. The lowest four, of those within 0.4 J/m² of the lowest, are relaxed in r²SCAN with PAW at 480 eV. Each alternates semiconductor and contact, with no vacuum and two interfaces, which are searched separately. Unless the face is polar, its barrier is the mean of the two. The electrostatic potential in the semiconductor's middle places the bulk's HSE06 band edges against r²SCAN's Fermi level, and the result is the mean over the cells. A cell's k-mesh is shifted to leave out the zone's centre and its other high-symmetry points, so that r²SCAN's narrow gap holds the Fermi level back less. VASP supplied the edges' small steps from the k-mesh to the true extrema, and the valence edge's rise by spin–orbit coupling.", "check_against_measurements": {"summary": "This method failed its comparison with measurements on such contacts. Against published electron barriers of 13 contacts on GaN and AlN, it was 1.16 eV off (root mean square), though studies of n-type and p-type layers differ by more than that among themselves. Within one study, the difference between two contacts was 1.00 eV off, which is worse than the 0.42 eV of predicting none. AlGaN₂, BN, most compounds and interface energies are unchecked. That comparison came before the search was made to favour stoichiometric faces, and a rerun of most of its cases was still worse than predicting none. The calculated gaps of GaN and AlN are 3.15 and 5.61 eV, against a measured 3.43 (Liu et al., MRS Proceedings) and 6.02 (Physical Review B 82, 075208, 2010). So these values are this method's, and aren't known to be a real contact's.", "properties": {}}, "no_result": "1 of its 1 cells gave no result, as their electrons didn't reach self-consistency, their distances or energies were impossible, or their runs were lost.", "run_times": ["structure search with the learned potential PET-MAD (151 atoms): 1,296 s on 16 vCPUs (AMD EPYC)."]}